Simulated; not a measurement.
{"guest": "Si", "face": "Pd(100)", "about": "Si on the face and between the atoms under it. That bears on whether it gathers at the face of a growing film of Pd, or is buried in it.", "coverage": "1 Si atom in the cell, or 1.6 on each nm²", "method": "Plane-wave PAW DFT in VASP 6.6.1, with its usual datasets at 450 eV. rev-vdW-DF2 made the structures, from the proposals of the learned potential PET-MAD. RPBE, BEEF-vdW and r²SCAN+rVV10 are single points on those, with all lengths scaled to each one's own lattice. The face is an ideal one, in a small cell with no other defect, and energies are electronic unless they say otherwise. The slab is Pd48, 9.7 Å thick with its lowest 16 atoms held, in a cell of 0.61 nm² by 23.3 Å. Its k-mesh is 3×3 for structures and 5×5 for energies, which are extrapolated from a Gaussian smearing of 0.2 eV, and have a dipole correction. The slab's runs have no spin, and each state was tested for a magnet from one start in rev-vdW-DF2. Against rev-vdW-DF2's, lengths are +1.8% in RPBE, +1.8% in BEEF-vdW, -0.3% in r²SCAN+rVV10. A depth is measured from the surface that a ball of radius 4 Å traces as it rolls over the film's nuclei. An atom is on the face where that is negative, shallow down to 2.15 Å, and deep from there to 4.3 Å.", "search": "PET-MAD relaxed 36 starts of the atom, on the face and under it, and found 2 minima that leave the other atoms on their sites. DFT relaxed the lowest few of each zone, and also started in up to three shallow holes where PET-MAD has no minimum. A zone's state is the lowest that ended there. Any structure in which whole planes of the film had slid was set aside, even if lower, since these values are for the unfaulted film.", "known_errors": ["Our check against measurements, mostly quoted ones, had only lone atoms in pure metals, with no halogen and only two on a lattice site. It added the interstitials' zero-point energies. For the deepest H's energy against the enthalpy of solution in the bulk, in 14 cases (H), rev-vdW-DF2 was off by a mean 0.11 eV (24% of their mean size), and by 21% in the changes between them, which met our mark. The first figure is 42% in RPBE, 52% in BEEF-vdW and 23% in r²SCAN+rVV10. For the face's state against the deepest, beside the enthalpy of segregation, in 15 cases (C, S, Si and H), rev-vdW-DF2 was off by a mean 0.29 eV (23% of their mean size), and by 56% in the changes between them, which missed our mark. The first figure is 25% in RPBE, 25% in BEEF-vdW and 30% in r²SCAN+rVV10. Those on a lattice site were off by 0.70 eV (50%) and 0.75 eV (79%), against measurements that we had marked beforehand as weak.", "In random samples, the differences between a case's states and tops moved by a mean 0.01 eV (1% of their mean size) and at most 0.10 eV, in 174 cases, with two more k-points each way in rev-vdW-DF2. Lone atoms' formation energies then moved by a mean 0.01 eV (1% of their mean size) and at most 0.14 eV, in 171 cases. The Bader charges' grid wasn't tested.", "Our DFT code, a second code with its own datasets, differed on the energies between states and tops by a mean 0.02 eV (1% of their mean size) and at most 0.14 eV, in 122 cases, and in r²SCAN+rVV10 by a mean 0.02 eV (1% of their mean size) and at most 0.15 eV, in 122 cases. It didn't repeat the formation energies.", "On lattice sites, a larger slab moved those differences in rev-vdW-DF2 by a mean 0.11 eV (13% of their mean size) and at most 0.53 eV, in 18 cases, and the formation energies by a mean 0.09 eV (5% of their mean size) and at most 0.59 eV, in 20 cases.", "Between the atoms, a larger slab moved those differences in rev-vdW-DF2 by a mean 0.08 eV (4% of their mean size) and at most 0.37 eV, in 9 cases, and the formation energies by a mean 0.05 eV (4% of their mean size) and at most 0.20 eV, in 9 cases.", "With three times the starts, on the same potential, 1 of 119 states and 1 of 15 tops were new or over 0.05 eV lower."], "states": {"on the face": {"formation_energy_eV": {"from": "solid Si", "rev-vdW-DF2": -2.28, "RPBE": -2.15, "BEEF-vdW": -2.01, "r²SCAN+rVV10": -2.43, "range": "0.42 eV, 19% of their mean size", "signs": "agree"}, "in_rev-vdW-DF2": {"depth_Å": -1.4, "height_over_the_clean_face's_outermost_atoms_Å": 0.89, "nearest_neighbours_Å": {"Pd": [2.27, 2.27, 2.27, 2.27, 2.69]}, "bader_charge_e": 1.12, "largest_move_of_a_film_atom_Å": 0.21, "strain_energy_of_the_film_without_its_guests_on_the_structures_mesh_eV": 0.33, "wavenumbers_cm-1": "206 361 361", "it_and_its_neighbours_Å": "Si 0.00 0.00 0.89; Pd 0.00 -2.13 0.11; Pd -2.13 0.00 0.11; Pd 2.13 0.00 0.11; Pd 0.00 2.13 0.11; Pd 0.00 0.00 -1.80"}}, "shallow": "No minimum was found that leaves the other atoms on their sites. DFT's starts there ended 3 with one of the film's atoms moved by over 1.5 Å. The lowest structure at that depth, with one of the film's atoms moved by over 1.5 Å, lies +0.23 eV from the state on the face, in rev-vdW-DF2 on the structures' mesh.", "deep": "No minimum was found that leaves the other atoms on their sites. DFT's starts there ended 2 with one of the film's atoms moved by over 1.5 Å. The lowest structure at that depth, with one of the film's atoms moved by over 1.5 Å, lies +0.84 eV from the state on the face, in rev-vdW-DF2 on the structures' mesh."}, "run_times": ["rev-vdW-DF2 single points on a crystal at several volumes in VASP, 2 runs (1 to 2 atoms): 374 to 395 s each on 16 vCPUs (AMD EPYC).", "RPBE single points on a crystal at several volumes in VASP, 2 runs (1 to 2 atoms): 23 to 25 s each on 16 vCPUs (AMD EPYC).", "BEEF-vdW single points on a crystal at several volumes in VASP, 2 runs (1 to 2 atoms): 225 to 395 s each on 16 vCPUs (AMD EPYC, Intel Xeon).", "r²SCAN+rVV10 single points on a crystal at several volumes in VASP, 2 runs (1 to 2 atoms): 84 to 367 s each on 16 vCPUs (AMD EPYC).", "a search with the learned potential PET-MAD, 3 runs (48 to 49 atoms): 17 to 114 s each on 16 vCPUs (AMD EPYC, Intel Xeon).", "rev-vdW-DF2 relaxation of a slab in VASP, with the learned potential PET-MAD choosing the steps, 8 runs (48 to 49 atoms): 335 to 2,264 s each on 16 vCPUs (AMD EPYC).", "rev-vdW-DF2 single point on a slab in VASP, with Bader's charges by critic2, 2 runs (48 to 49 atoms): 606 to 614 s each on 16 vCPUs (AMD EPYC).", "RPBE, BEEF-vdW and r²SCAN+rVV10 single points on a slab in VASP, 2 runs (48 to 49 atoms): 2,083 to 2,596 s each on 16 vCPUs (AMD EPYC).", "rev-vdW-DF2 test for spin in VASP (48 atoms): 1,107 s on 16 vCPUs (AMD EPYC).", "rev-vdW-DF2 test for spin, force constants of a guest, and single point without it in VASP (49 atoms): 2,683 s on 16 vCPUs (AMD EPYC)."]}